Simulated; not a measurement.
{"formula": "BaYAgTe2Se", "space_group": "Cmcm", "property": "orbital make-up of the electronic states", "method": {"name": "r²SCAN+rVV10, with Löwdin's projections of the states", "program": "our DFT code", "known_error": "In our tests on 61 crystals, our DFT code and VASP agreed within 0.05 eV on a centre and 1 point on a share nine times in ten, but another choice of orbitals often changes a share by 10 to 60% of itself, and typically moves a centre by 0.1 eV, or by 0.3 for an early metal's d and 0.7 for a metal's p."}, "notes": ["Our DFT code projects the states on free atoms' orbitals, made orthogonal by Löwdin's method, and our own script averages over energy, so counts and shares are approximate.", "A shell's centre is the mean energy of the middle 80% of its filled states, over all its element's atoms, and its marks are the means around their 10% and 90% points. Its count includes its share of the bonds, so a formally empty shell has one too.", "Energies are from the valence-band top, and states are counted down to −12 eV, or −17 for Ba 5p, Y 4d, Te 5s, Te 5p and Se 4p. A shell may have gaps between its marks, so its centre is a mean and needn't be a level. Weight in a distant band can pull a mark far out, and the centre too.", "The shares of the highest filled and the lowest empty state are means over any states that are degenerate with them. Those within 0.3 eV can differ, since a flatter band nearby can outweigh that state.", "The rest of the states lies in shells that aren't named, such as most elements' outer s, or in no orbital, as between the atoms. Most metals' empty p shells aren't projected on, so their neighbours' counts and shares take in part of that weight.", "The empty d shell of Ba is projected on for the shares, and not for the counts.", "The d shells of Ba and Y are wide enough to take in part of the neighbours' states, so their weight in the filled states can be too high.", "These states are calculated without spin–orbit coupling, which would split Ba 5p, Se 4p and Te 5p.", "The remaining notes are on the crystal's structure and ground state.", "r²SCAN+rVV10 puts Cu's and Ag's filled d levels too high, so such a compound's gap is typically 0.6 to 1.1 eV too narrow, and can close.", "With spin–orbit coupling a gap in r²SCAN+rVV10 is usually too narrow, so it needn't be nearer the real one than the gap without."], "structure": {"cell": {"a": 4.451, "b": 14.774, "c": 10.949}, "sites": [["Ag", "4c", 0, 0.4733, 0.25], ["Ba", "4c", 0, 0.7381, 0.25], ["Y", "4a", 0, 0, 0], ["Te", "8f", 0, 0.3583, 0.0508], ["Se", "4c", 0, 0.0732, 0.25]], "relaxed_in": "r²SCAN+rVV10", "starting_structure": "a calculated one from the Open Quantum Materials Database"}, "values": {"filled_shells": {"Ag 4d": {"electrons_per_atom": 9.8, "centre_eV": -4.18, "lower_mark_eV": -4.8, "upper_mark_eV": -2.1}, "Ba 5p": {"electrons_per_atom": 6.0, "centre_eV": -13.29, "lower_mark_eV": -13.7, "upper_mark_eV": -12.4}, "Y 4d": {"electrons_per_atom": 1.9, "centre_eV": null, "lower_mark_eV": null, "upper_mark_eV": -1.1}, "Te 5s": {"electrons_per_atom": 1.8, "centre_eV": -10.58, "lower_mark_eV": -11.0, "upper_mark_eV": -9.0}, "Te 5p": {"electrons_per_atom": 4.9, "centre_eV": -2.05, "lower_mark_eV": -4.0, "upper_mark_eV": -0.7}, "Se 4p": {"electrons_per_atom": 5.0, "centre_eV": -2.8, "lower_mark_eV": -4.7, "upper_mark_eV": -1.0}}, "shares_within_0.3_eV_of_the_valence_band_top_percent": {"Te 5p": 59, "Se 4p": 24, "Ag 4d": 10, "Y 4d": 3, "Ba 5d": 1, "the rest": 3}, "shares_within_0.3_eV_of_the_conduction_band_bottom_percent": {"Y 4d": 55, "Ba 5d": 28, "Te 5p": 5, "Se 4p": 2, "Ag 4d": 2, "the rest": 7}, "shares_of_the_highest_filled_state_percent": {"Te 5p": 59, "Se 4p": 29, "Ag 4d": 11, "the rest": 2}, "shares_of_the_lowest_empty_state_percent": {"Y 4d": 54, "Ba 5d": 30, "Ag 4d": 3, "Te 5p": 3, "Se 4p": 3, "the rest": 8}}, "ground_state": {"method": "r²SCAN+rVV10", "program": "our DFT code", "energy_above_hull_meV_per_atom": 8, "magnetic_order": "none"}, "notes_on_the_results": {"notes": ["Part of Y 4d lies far down, among the s bands, which pull its lower mark down to −9.3 eV, and can pull its centre too, which comes out at −2.92 eV, so neither is given as a value.", "The highest energy at which Ba 5p holds most of the states is −13.10 eV, and the next band begins 0.35 eV above that."]}, "run_times": {"this_property": ["Our DFT code, r²SCAN+rVV10 single point with density of states, 2 runs (12 atoms, 108 k-points, 845-point k-mesh for the density of states): 33 to 36 s each on 16 vCPUs (AMD EPYC).", "Of these, the runs added for the analysis of the shells (methods run: r²SCAN+rVV10) used 9.6 vCPU-minutes.", "Of these, the runs added for the analysis of the band edges (methods run: r²SCAN+rVV10) used 8.8 vCPU-minutes.", "A calculation may also rest on runs that weren't added for it."]}}